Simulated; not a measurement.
{"film": "amorphous In–Ga–Zn oxide (In:Ga:Zn = 2:1:2)", "defect": "one H in an oxygen vacancy", "series": "Single H atoms in oxygen vacancies in amorphous In–Ga–Zn oxide (In:Ga:Zn = 2:1:2), from site to site", "method": "Plane-wave PAW DFT in our DFT code, at the one k-point (¼, ¼, ¼) and at the film's own fixed lattice. r²SCAN found the structures, with the middle of a smooth cutoff at 330 eV in the searches and then at 540 eV. HSE06, DD-PBE0 and HISS are single points at those structures, at 510 eV. DD-PBE0 has 1/ε∞ = 0.265 of exact exchange, by the film's calculated ε∞, and HISS is a double range-separated hybrid. An even number of electrons was relaxed without spin, and then tested for a lower magnetic state in r²SCAN, but in the hybrids only at saddles with a narrow gap. \"HSE06, relaxed\" is no single point, but has each structure converged again in HSE06. At each charge DFT relaxed starting structures about the site, and for a full shell that stayed there a learned potential proposed more. The lowest form at the site was taken, which needn't be the lowest in the cell. Where hops were searched, it then settled, step by step, into any lower minimum that it reaches with its electrons kept, either over less than 0.2 eV or, if that minimum is no hop away, by a way no higher than its lowest hop. Values are for the settled form unless they say otherwise. Only forms with the H on metal were searched, and a hydroxyl beside trapped electrons may lie lower. Further electrons count as the defect's if a metal within 4.2 Å of the H has a good share of them, so their trap may be a new bond beside it. Some starts at −1 moved metals or an O by 1 to 3 Å to make room for one, and how fast such a form arises is unknown. The learned potential followed up only the first round of those starts, and only where that gave a new or lower form. A formation energy has the Fermi level at the conduction edge, counts O from ½O₂ and H from ½H₂ at rest, and has Kumagai and Oba's correction for a charge's images. A level (q/q′) is the Fermi level at which those charges tie. Levels are counted from the same method's conduction edge in the perfect cell, with its atoms at rest, so a negative one is in the gap and a positive one in the band. That edge is at Γ, from a 2×2×2 mesh. Electrons that spread over more than a quarter of the atoms are the band's, and give no value. Atoms' shares and charges, lengths and harmonic wavenumbers are r²SCAN's. A free energy adds the ideal gas and three modes for each atom that comes or goes, and no other change in the film's vibrations or edges. To see whether the glass itself had relaxed, each full shell's form was undone, with any missing O put back in the best of up to 25 holes. A form one hop away wasn't, and may include such a gain. It's the end of one of the lowest few hops, and others may end lower. In, Ga and Zn count as bonded to O within 2.65, 2.35 and 2.5 Å, and to H within 2.45, 2.2 and 2.25. A bond to O is broken or made if it passes that by 0.15 Å on both sides. Coordinates are in Å from the O, the vacant site, the H or the middle of two H.", "film's_making": "The film is modelled by 7 cubic, periodic and stoichiometric cells of 161 atoms, with no surface and no hydrogen of their own. A learned potential cooled each from a melt, at 10 K/ps from 1,900 to 700 K, at no pressure. 1 more of this film's cells was dropped for beginning to crystallise. r²SCAN relaxed the cells to zero pressure, though a cube keeps a shear stress of about 1 GPa, and aged them: it put a vacancy (neutral, and +2) or a proton at each O, or a hydride beside each metal atom, relaxed, undid that and relaxed again, and kept any form that was over 0.04 eV lower with no O–O or metal–metal bond. A wider search can still find lower ones. A sputtered or ALD film isn't made so, and its structure may differ.", "known_errors": "At 34 sites r²SCAN's search was repeated with twice the effort and another seed. Of their 60 forms, 49 kept their energy within 0.05 eV. Seven came out lower, by up to 0.4 eV (about 30% of r²SCAN's gap), and four higher, by up to 0.75. Forms in five compositions were relaxed again in cells eight times as large, in r²SCAN at the lower cutoff and with no new search. Some bare vacancies then gave their electrons to the band, and fell by 0.4 to 1.5 eV (30% of r²SCAN's gap or more), so the small cell can hold forms that a film wouldn't. They were all three neutral ones whose filled level lay within 0.3 eV of the conduction edge, three of 13 from there to 0.7, and seven of nine at +1 within 0.6, but none of 13 deeper forms. With electrons kept at the defect, 39 levels moved by 0.05 eV (root mean square; 4% of that gap), and 81 formation energies by 0.06, but 20 others, in which more than five atoms move over 0.5 Å, by 0.18 (15%). At the same structures, 16 r²SCAN levels differed in VASP by 0.04 eV, and 40 formation energies by 0.07 (root mean squares; 3 and 5% of the gap). From each method's conduction edge, 29 levels lay on average 0.57 eV higher in r²SCAN than in the RPA with G₀W₀'s edge, and 0.40 higher in HSE06 (19 and 14% of G₀W₀'s gap). DD-PBE0's and HISS's differed from the RPA's by 2 and 5% of it (root mean squares), though their gaps are 17% wider. Those tests were made before starts that rearrange the film were added at −1. With about twice the starts, that form's energy then stayed within 0.05 eV at 11 of 16 sites, fell at two, by up to 0.7 eV (about half of r²SCAN's gap), and rose at three, by up to 0.5. In cells eight times as large, 20 forms with two electrons trapped beside one H were relaxed again too. Five of the nine whose filled level lay over r²SCAN's conduction edge or within 0.3 eV of it gave them to the band, but none of 11 deeper ones. With their electrons kept, their levels moved by 0.05 eV (root mean square; 3% of r²SCAN's gap). ", "lab_check": "We found no measured thermodynamic level or formation energy of this defect in an amorphous film, so those and their trends with composition are unchecked. In crystalline ZnO, r²SCAN makes H on an O site a shallow donor, as is observed. Five of hydrogen's harmonic wavenumbers in crystalline ZnO and In₂O₃ were 5.3% from measured ones in r²SCAN (root mean square, with the stretches' anharmonicity taken out), which just misses our bar of 5%. This defect's two were 8% low and 5% high. HSE06's gap of amorphous InGaZnO₄ is 21% under measured ones, and DD-PBE0's and HISS's are 8 to 9% over.", "cell": {"atoms": "In28 Ga14 Zn28 O91", "side_Å": 12.69, "film's_density_g/cm³": 6.03}, "site": "cell 7, site 113 (InGaZn), an O that was chosen at random, apart from its cell's others", "that_O_in_the_perfect_film": {"its_metals_(and_how_many_O_each_has)": "Ga at 1.83 Å (4 O), Zn at 1.98 Å (4 O), In at 2.25 Å (5 O)", "Bader_charge_e": -1.3, "electron's_potential_energy_over_the_mean_at_O_eV": -0.03, "atoms_within_3.5_Å_xyz": "O 0.00 0.00 0.00; Ga 1.75 0.48 0.26; Zn -0.71 1.21 -1.40; In -1.12 -1.93 0.30; Zn 0.63 -1.10 2.57; O 2.69 0.13 -1.31; O 2.35 -0.22 1.89; O -2.62 1.15 -1.14; O -1.65 -1.22 2.31; O -0.01 0.61 -3.08; O 2.25 2.21 0.80; O -0.07 -3.05 -1.27; O 0.27 -2.82 1.79"}, "cell's_gap_eV": {"r²SCAN": 1.11, "HSE06": 2.23, "DD-PBE0": 3.07, "HISS": 3.14, "HSE06, relaxed": 2.27}, "calculated_static_permittivity_in_the_correction": 13.2, "charges": [{"charge": "+1", "starting_structures": "26", "hydrogen_is": "H on metal", "hydrogen": [{"nearest_O_Å": 2.795, "its_metals": "Ga at 1.62 Å (3 O), Zn at 1.77 Å (3 O)", "Bader_charge_e": -0.43}], "from_the_chosen_site_Å": 0.79, "film's_change": {"furthest_move": "In by 0.70 Å", "move_over_0.5_Å": "1 In and 1 O", "bonds_broken": "1 Zn–O", "bonds_made": "1 In–O"}, "atoms_within_3.5_Å_xyz": "H 0.00 0.00 0.00; Ga 1.58 -0.04 0.34; Zn -0.90 0.58 -1.41; O 2.46 -0.55 -1.20; O -2.68 0.21 -0.87; O 2.20 1.56 1.02; O 2.00 -0.94 1.91; O -0.20 -0.27 -2.94; Zn 0.25 -1.81 2.58; O -1.04 2.52 -1.65; O -1.99 2.13 1.30; O -1.76 -1.71 2.09", "H's_wavenumbers_cm⁻¹": [1751, 865, 551], "formation_energy_eV": {"r²SCAN": 2.43, "HSE06": 2.46, "DD-PBE0": 2.82, "HISS": 2.98, "HSE06, relaxed": 2.5}, "of_which_the_images'_correction_in_r²SCAN_eV": 0.1, "a_lower_form_one_hop_away": {"hop": "from H on metal to a hydroxyl", "barrier_in_r²SCAN_eV": 1.47, "formation_energy_eV": {"r²SCAN": 2.3, "HSE06": 2.32, "DD-PBE0": 2.7, "HISS": 3.0, "HSE06, relaxed": 2.37}}, "to_add_for_a_free_energy_eV": {"for its O, against 0.2 bar of O₂": {"100 °C": -0.38}, "for its H, against 0.05 bar of H₂": {"100 °C": 0.31}, "note": "Those two gases can't be in equilibrium together. In H₂, water sets a far lower potential for O, which wasn't calculated."}}, {"charge": "0", "starting_structures": "8, of which 6 gave electrons to the conduction band", "hydrogen_is": "H on metal", "hydrogen": [{"nearest_O_Å": 2.612, "its_metals": "Ga at 1.59 Å (3 O), Zn at 1.76 Å (3 O)", "Bader_charge_e": -0.41}], "trapped_electrons": {"of_the_highest_filled_level": "In with 3 O has 28% (and gains 0.52 e), In with 5 O has 8% (and gains 0.16 e)", "closest_of_those_metals": "In–In at 3.29 Å, against 3.55 in the perfect film"}, "from_the_chosen_site_Å": 1.16, "film's_change": {"furthest_move": "O by 2.44 Å", "move_over_0.5_Å": "2 O and 1 Zn", "bonds_broken": "3 In–O and 2 Zn–O", "bonds_made": "3 In–O"}, "trapped_electrons'_Kohn–Sham_level_eV": {"r²SCAN": -0.83, "HSE06": -1.49, "DD-PBE0": -2.28, "HISS": -2.15, "HSE06, relaxed": -1.46}, "formation_energy_eV": {"r²SCAN": 5.37, "HSE06": 5.34, "DD-PBE0": 5.37, "HISS": 5.7, "HSE06, relaxed": 5.34}}, {"charge": "−1", "starting_structures": "72, of which 41 gave electrons to the conduction band, 2 trapped their charge elsewhere in the film and 1 went to another place or bonding", "hydrogen_is": "H on metal", "hydrogen": [{"nearest_O_Å": 2.576, "its_metals": "In at 1.87 Å (5 O), Zn at 1.93 Å (4 O)", "Bader_charge_e": -0.45}], "trapped_electrons": {"of_the_highest_filled_level": "Ga with 3 O has 20% (and gains 0.73 e), Zn with 3 O has 18% (and gains 0.42 e)", "closest_of_those_metals": "Ga–Zn at 2.41 Å, against 3.06 in the perfect film"}, "from_the_chosen_site_Å": 1.01, "film's_change": {"furthest_move": "In by 0.51 Å", "move_over_0.5_Å": "1 In", "bonds_made": "1 In–O"}, "atoms_within_3.5_Å_xyz": "H 0.00 0.00 0.00; In -1.15 -1.47 -0.05; Zn 0.69 -0.18 1.79; Ga 1.78 1.78 -0.39; O -1.52 -0.47 2.03; O 0.46 -2.14 1.51; O 2.41 0.82 1.20; Zn -0.19 2.24 -1.71; O 0.12 -2.27 -1.72; O -2.08 1.87 -1.40; O -2.96 -0.95 -1.09", "H's_wavenumbers_cm⁻¹": [1314, 773, 656], "trapped_electrons'_Kohn–Sham_level_eV": {"r²SCAN": -0.13, "HSE06": -0.74, "DD-PBE0": -1.52, "HISS": -1.29, "HSE06, relaxed": -0.79}, "formation_energy_eV": {"r²SCAN": 4.47, "HSE06": 4.13, "DD-PBE0": 3.79, "HISS": 4.09, "HSE06, relaxed": 4.09}, "of_which_the_images'_correction_in_r²SCAN_eV": 0.11, "to_add_for_a_free_energy_eV": {"for its O, against 0.2 bar of O₂": {"100 °C": -0.38}, "for its H, against 0.05 bar of H₂": {"100 °C": 0.28}, "note": "Those two gases can't be in equilibrium together. In H₂, water sets a far lower potential for O, which wasn't calculated."}}], "level_(+1/−1)_from_the_conduction_edge_eV": {"r²SCAN": 1.02, "HSE06": 0.84, "DD-PBE0": 0.49, "HISS": 0.56, "HSE06, relaxed": 0.79}, "that_level_with_the_lower_forms_one_hop_away_eV": {"r²SCAN": 1.08, "HSE06": 0.9, "DD-PBE0": 0.54, "HISS": 0.55, "HSE06, relaxed": 0.86}, "stable_charge_at_the_conduction_edge,_before_any_hop": {"r²SCAN": "+1", "HSE06": "+1", "DD-PBE0": "+1", "HISS": "+1", "HSE06, relaxed": "+1"}, "those_methods_agree_on_it": true, "formation_energy_of_this_site's_vacancy_with_no_H,_before_any_settling_elsewhere,_by_charge_eV": {"+2": {"r²SCAN": 3.2, "HSE06": 3.24, "DD-PBE0": 3.93, "HISS": 3.88, "HSE06, relaxed": 3.33}, "0": {"r²SCAN": 3.03, "HSE06": 2.86, "DD-PBE0": 2.89, "HISS": 3.2, "HSE06, relaxed": 2.86}}, "energy_of_filling_it_from_H₂,_for_each_H,_with_electrons_at_the_conduction_edge_eV": {"from charge 0 to +1": {"r²SCAN": -0.59, "HSE06": -0.4, "DD-PBE0": -0.07, "HISS": -0.22, "HSE06, relaxed": -0.36}, "from charge +2 to +1": {"r²SCAN": -0.77, "HSE06": -0.78, "DD-PBE0": -1.11, "HISS": -0.91, "HSE06, relaxed": -0.83}}, "notes": ["At charge 0, the form given is a separate and much higher structure, and not the lowest charge's form with one electron fewer, so no level is taken from it.", "At charge −1, in r²SCAN, the highest filled level lies over the conduction edge or within 0.3 eV of it, so in a larger cell the band may take its electrons.", "At charge −1, a start in which the vacancy or its H went to another place or bonding lay 0.2 eV lower in the search."], "note_on_the_runs": "A run of rough relaxations has up to four, with the time of all and the steps of the longest.", "run_times": ["rough r²SCAN relaxations of a search, in our DFT code, 13 runs (161 atoms): 53 to 400 s each on 8 vCPUs (AMD EPYC).", "relaxations with a learned potential, and not DFT, 2 runs (161 atoms): 6 to 7 s each on one shared H100.", "rough r²SCAN relaxations of a search, in our DFT code, 25 runs (161 atoms): 162 to 2,153 s each on 4 vCPUs (AMD EPYC, Intel Xeon).", "r²SCAN relaxation and single point, in our DFT code, 5 runs (161 atoms): 145 to 575 s each on 8 vCPUs (AMD EPYC, Intel Xeon).", "single points in HSE06, DD-PBE0, HISS, with the search for lower states, in our DFT code, 2 runs (161 atoms): 41 s each on one H200.", "HSE06 relaxation and single point, in our DFT code, 2 runs (161 atoms): 20 to 26 s each on one H200.", "r²SCAN force constants by finite differences, in our DFT code, 3 runs (161 atoms): 143 to 153 s each on 8 vCPUs (AMD EPYC).", "single points in HSE06, DD-PBE0, HISS, with the search for lower states, in our DFT code, 2 runs (161 atoms): 48 to 158 s each on one H100.", "HSE06 relaxation and single point, in our DFT code, 2 runs (161 atoms): 24 to 45 s each on one H100.", "the molecule O₂ in each method, in our DFT code (2 atoms): 48 s on one H200.", "the molecule H₂ in each method, in our DFT code (2 atoms): 104 s on one H200.", "rough r²SCAN relaxations of a search, in our DFT code (161 atoms): 15 s on one H100.", "r²SCAN relaxation and single point, in our DFT code (161 atoms): 20 s on one H200.", "single points in r²SCAN, HSE06, DD-PBE0, HISS, with the search for lower states, in our DFT code (161 atoms): 128 s on one H200.", "single points in HSE06, with the search for lower states, in our DFT code (161 atoms): 36 s on one H200."]}